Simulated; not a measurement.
{"formula": "HfTaSe", "space_group": "P4/nmm", "property": "relaxed structure and formation energy", "method": {"name": "r²SCAN+rVV10", "program": "dft", "known_error": "On layered crystals in our tests, it missed measured formation enthalpies by 0.08 eV per atom and volumes by 1.9% on average. Its competing phases and elements may have used any of our builds. Put on one zero, their energies agreed within 0.13 meV per atom in nine of ten, but about one magnetic run in fifty ended in another state."}, "notes": ["A learned potential took the relaxation's first steps, and DFT finished it. No distortion of lower symmetry was looked for, except any that an order of spins or orbitals brings, so the crystal may be unstable against one.", "The values with spin–orbit coupling rest on a further run, with no atom moved. All the others leave it out.", "The hull is built from a list of measured and predicted phases of these elements, in the same method. Most of those were relaxed by a learned potential and then loosely by DFT, which in a few left the potential's cell as it was.", "In our tests the cohesive energies of 22 transition metals missed by 0.4 eV per atom on average, and a compound carries its elements' errors in proportion.", "The states at the Fermi level are averaged over about 0.1 eV.", "The formation energy is relative to hcp Hf, bcc Ta and trigonal Se.", "Our list of phases has no other structure of this formula, so none was compared."], "values": {"formation_energy_eV_per_atom": -0.874, "energy_above_hull_meV_per_atom": 44, "cohesive_energy_eV_per_atom": 6.78, "band_gap_eV": 0.0, "states_at_fermi_level_per_eV_per_atom": 0.62, "unenhanced_sommerfeld_coefficient_mJ_per_K2_per_mol_of_atoms": 1.46, "density_g_per_cm3": 12.21, "volume_Å3_per_atom": 19.87, "magnetic_order": "none", "formation_energy_with_spin_orbit_eV_per_atom": -0.874, "band_gap_with_spin_orbit_eV": 0.0, "states_at_fermi_level_with_spin_orbit_per_eV_per_atom": 0.62, "dimensions_of_bonding": 2, "is_polar": false, "nearest_neighbours_Å": {"Hf–Se": 2.69, "Ta–Se": 2.84}, "neighbours": {"Hf": "4 Se at 2.69 Å, 5 Ta (4 at 3.03 and 1 at 3.19 Å) and 4 Hf at 3.49 Å", "Ta": "1 Se at 2.84 Å, 8 Ta (4 at 2.85 and 4 at 3.49 Å) and 5 Hf (4 at 3.03 and 1 at 3.19 Å)", "Se": "4 Hf at 2.69 Å and 1 Ta at 2.84 Å"}, "lowest_mixture_of_other_formulas": [{"formula": "HfSe", "space_group": "P-6m2", "share_of_atoms": 0.667, "formation_energy_eV_per_atom": -1.375, "structure_is_by_analogy": true}, {"formula": "Ta", "space_group": "P-42_1m", "share_of_atoms": 0.333, "formation_energy_eV_per_atom": -0.005, "lies_below_the_elements_reference": true, "structure_is_from": "the Materials Project"}], "energy_above_that_mixture_meV_per_atom": 44}, "structure": {"origin_choice": 2, "cell": {"a": 3.485, "c": 9.818}, "sites": [["Hf", "2c", 0.25, 0.25, 0.2519], ["Ta", "2c", 0.25, 0.25, 0.9269], ["Se", "2c", 0.25, 0.25, 0.6375]], "relaxed_in": "r²SCAN+rVV10", "before_relaxation": {"source": "a calculated one, made by putting other elements into a structure from the Materials Project or the Crystallography Open Database and relaxing it with the learned potential PET-OMat", "space_group": "P4/nmm", "origin_choice": 2, "cell": {"a": 3.499, "c": 10.371}, "sites": [["Hf", "2c", 0.25, 0.25, 0.2374], ["Ta", "2c", 0.25, 0.25, 0.9305], ["Se", "2c", 0.25, 0.25, 0.6524]]}}, "notes_on_the_results": {"notes": ["Through its 4 Se, Hf shares edges with 4 Hf, and corners with 4 Hf (Hf–Se–Hf 132°). That count leaves out Ta.", "The strongest bonds, judged by their lengths, form layers, and the shortest contact between those is Se–Se at 3.66 Å.", "No lower state came from starting with parallel or opposed spins."]}, "run_times": {"relaxation_and_ground_state": ["r²SCAN+rVV10 single point, 9 runs: from 5 s (6 atoms, 256 k-points, spin-polarised, light settings) to 2.7 min (12 atoms, 128 k-points, spin-polarised, light settings) on 4 vCPUs, summing to 4.5 min.", "r²SCAN+rVV10 relaxation, 2 runs (6 atoms): 15 s (288 k-points, 8 steps) and 17 s (726 k-points, 7 steps) on 4 vCPUs (AMD EPYC 9R45).", "r²SCAN+rVV10 single point with band energies (6 atoms, 384 k-points, bands at 186 k-points): 11 s on 4 vCPUs (AMD EPYC 9R45).", "r²SCAN+rVV10 single point with density of states (6 atoms, 144 k-points, 1,152-point k-mesh for the density of states): 12 s on 4 vCPUs (Intel Xeon 6975P-C).", "r²SCAN+rVV10+SOC single point with density of states (6 atoms, 144 k-points, 1,152-point k-mesh for the density of states): 34 s on 4 vCPUs (Intel Xeon 6975P-C).", "Together these used 24 vCPU-minutes."]}}